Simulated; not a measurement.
{"formula": "BaSb2F12", "space_group": "P-1", "property": "second-order optical susceptibility", "method": {"name": "the symmetry of the structure as r²SCAN+rVV10 relaxed it, within 0.03 Å", "program": "dft", "known_error": "It is exact for that structure, but the relaxation can lose a weak distortion, and can't find one that the starting structure's symmetry forbids."}, "notes": ["The values leave out spin–orbit coupling.", "The remaining notes are on the crystal's structure and ground state.", "The gap of a halide in r²SCAN+rVV10 is typically 25 to 35% too narrow, by our tests."], "structure": {"cell": {"a": 4.916, "b": 4.923, "c": 8.864, "alpha": 101.96, "beta": 91.98, "gamma": 96.95}, "sites": [["Ba", "1a", 0, 0, 0], ["Sb", "2i", 0.4023, 0.3105, 0.7181], ["F", "2i", 0.1253, 0.4637, 0.8501], ["F", "2i", 0.1724, 0.9657, 0.7027], ["F", "2i", 0.2405, 0.4017, 0.547], ["F", "2i", 0.3116, 0.8524, 0.3812], ["F", "2i", 0.3781, 0.336, 0.2176], ["F", "2i", 0.4593, 0.7797, 0.092]], "relaxed_in": "r²SCAN+rVV10", "starting_structure": "a calculated one from the Materials Project"}, "values": {"powder_d_pm_per_V": 0.0, "largest_d_with_pump_and_harmonic_polarised_alike_pm_per_V": 0.0}, "ground_state": {"method": "r²SCAN+rVV10", "program": "dft", "energy_above_hull_meV_per_atom": 0, "magnetic_order": "none"}, "notes_on_the_results": {"notes": ["It is zero, since the crystal has an inversion centre.", "The remaining notes are on the crystal's structure and ground state.", "The crystal's relaxation began in space group P1 with 15 atoms in the primitive cell, and ended within 0.03 Å of the higher symmetry of space group P-1."]}}